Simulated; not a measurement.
{"formula": "AuZn2", "space_group": "I4/mmm", "property": "plasma frequency and Fermi velocity", "method": {"name": "r²SCAN", "program": "The DFT code and BoltzTraP2 26.3.1", "known_error": "In our tests on 28 metals, its plasma frequencies missed the measured ones by 13% in the median and were mostly too high, most of all in the magnets Fe and FeSn, at 1.7 and 2.6 times the measured."}, "notes": ["BoltzTraP2 interpolated the bands from 387 irreducible k-points. The sums over the Fermi surface are at 300 K, without spin–orbit coupling. The plasma frequency is Drude's, unscreened. All electrons are taken to have one mean free path λ, which isn't calculated. Correlations that make electrons heavier are left out."], "caution": "The crystal's structure or ground state is in some doubt; see the notes after the results.", "structure": {"cell": {"a": 3.339, "c": 8.217}, "sites": [["Au", "2a", 0, 0, 0], ["Zn", "4e", 0, 0, 0.3313]], "relaxed_in": "r²SCAN", "starting_structure": "a calculated one, made by putting other elements into a structure from the Materials Project or the Crystallography Open Database and relaxing it with the learned potential PET-OMat"}, "values": {"plasma_frequency_eV": 8.69, "rms_fermi_velocity_1e5_m_per_s": 13.6, "resistivity_times_mean_free_path_1e-16_ohm_m2": 9.14, "lowest_plasma_frequency_eV": 8.54, "highest_plasma_frequency_eV": 8.76, "resistivity_times_mean_free_path_along_best_axis_1e-16_ohm_m2": 9.03, "resistivity_times_mean_free_path_along_worst_axis_1e-16_ohm_m2": 9.35}, "ground_state": {"method": "r²SCAN", "program": "dft", "energy_above_hull_meV_per_atom": 22, "magnetic_order": "none"}, "notes_on_the_results": {"notes": ["The plasma frequency is 8.76 eV in the ab plane and 8.54 along c, with a root mean square of 8.69. On their own k-mesh, these sums have 0.24 states per eV and atom at the Fermi level.", "The resistivity times λ is 9.03 × 10⁻¹⁶ Ω m² in the ab plane and 9.35 along c, with a harmonic mean of 9.14.", "The remaining notes are on the crystal's structure and ground state.", "Another structure of this formula, one built by analogy with a form of Mg₂Au, in space group Pnma, lies 21 meV per atom below the crystal."]}, "run_times": {"this_property": ["r²SCAN single point with band energies, 3 runs (3 atoms, 972 k-points): from 6 s (bands at 153 k-points) to 13 s (bands at 320 k-points) on 4 vCPUs (Intel Xeon), summing to 27 s.", "BoltzTraP2, band interpolation and Boltzmann transport, 2 runs (3 atoms, 3 bands): 6 s (153 irreducible k-points) and 7 s (387 irreducible k-points) on 4 vCPUs (Intel Xeon).", "Together these used 2.7 vCPU-minutes."]}}